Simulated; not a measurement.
{"step": "MoO2Cl2* + Al* → MoO2Cl* + AlCl*", "covered_by": "Al*, 16 in the cell, or 14.3 a nm²", "face": "Mo(110)", "about": "Part of a network of reactions for the thermal atomic layer deposition of Mo on itself. The slab was cut from the crystal at rev-vdW-DF2's lattice (a = 3.149 Å), and is 6.7 Å thick, with its lowest 50% of atoms held. In rev-vdW-DF2's tests of this slab with Cl, CO and an adatom, a finer k-mesh than the energies' moved an energy of adsorption by up to 0.03 eV (1.5%), a wider cell (where the site was the same) by 0.02 eV (0.8%), and more held layers by 0.02 eV (0.9%), where the percentages are of those energies' mean size. ", "method": "Plane-wave PAW DFT in our DFT code. rev-vdW-DF2 made the structures and vibrations, from starts that learned potentials proposed, and r²SCAN+rVV10, optB88-vdW and RPBE are single points on those structures. optB88-vdW is close kin to rev-vdW-DF2, so their agreement shows little. RPBE has no dispersion, so it binds large fragments too weakly, to the slab and to each other. A star marks what is adsorbed. Energies are electronic, with no zero-point energy unless they say so. PET-MAD ran with D3 dispersion. The slab is Mo64, with its lowest 32 atoms held, in a cell of 1.12 nm² by 25 Å, with a dipole correction. Its k-mesh is 2×2 shifted for structures and 3×3 for energies, which are extrapolated from a Gaussian smearing of 0.2 eV. Each energy had a search for lower electronic states. rev-vdW-DF2's also tested for a magnet, and the other methods have spin only where it found one. In a bond or a structure the slab's atoms are marked (s) and the layer's (l), and z is from the slab's highest atom under the layer alone. Atoms count as bonded within 1.22 times the sum of their covalent radii plus 0.1 Å, and hollows of different stacking aren't told apart. Wavenumbers are with the slab held still, so by the reduced mass the stretch of a bond to one of its atoms is too low, by up to about half where that atom is much the lighter. The layer is held still too, so the stretch of a heavy atom's bond to one of its light atoms can be several times too low. The layer serves as the surface. Its atoms stay near their places in the lowest arrangement found in which all touch the slab, and none of the slab's moves by over about 1.8 Å. Each energy is taken against that layer alone. Whatever the equation names is added to the whole layer. Whether such a layer would form, or last at a process's temperature, isn't tested here. Each reactant and product is at its lowest found, in a cell of its own with the whole layer.", "the_layer_alone_in_rev-vdW-DF2": {"copies_by_their_bonds": {"Al to 3 Mo": 16}, "contacts_of_bonding_length_between_copies": {"Al–Al": 48}}, "search": "The learned potential PET-MAD began 18 scans and 40 guesses with the bonds half made, and refined the lowest. DFT tried 3 of its lowest paths, and a lower one may exist. Moves between sites are taken to be faster than the step.", "known_errors": ["Against 15 barriers of small molecules on Ru, Rh, Ir and NiAl, derived from measurements (three are those of functionals that match molecular beams, one of them RPBE), the mean absolute error was 0.41 eV (46% of the mean size) in rev-vdW-DF2, 0.50 (55%) in r²SCAN+rVV10, 0.35 (39%) in optB88-vdW and 0.16 (18%) in RPBE. On average rev-vdW-DF2 put the 7 from the gas 0.56 eV (77%) too low, the 5 splittings on the surface 0.29 eV (31%) too low and the 3 recombinations 0.28 eV (22%) too high. In rev-vdW-DF2, 29 differences between them of over 0.2 eV (0.87 on average) were 58% off, and 86% had the right sign. So rev-vdW-DF2 missed our pass mark (0.2 eV and 25%, with differences under 50% off and 85% right in sign). RPBE met it. Trends between faces are barely tested. No measured case had a halogen, a precursor or a large ligand, or was on Mo or a silicide.", "In all 26 whole reactions that were checked against tabulated enthalpies (of metal halides, carbonyls and RuO₄), all four methods put the way from the gaseous precursor to the film too far uphill, by a mean 1.6 to 1.9 eV a molecule (47% to 57% of the mean size). Their spread doesn't show this error, and how it's shared among the steps is unknown.", "That check is of clean faces. Among spectators only two values were checked, water's binding among O on Ru and CO's barrier to burning among O on Rh (with 0.44 of a layer, against the measured 0.5), and the mean absolute error was 0.18 eV (20% of the mean size) in rev-vdW-DF2, 0.33 (37%) in r²SCAN+rVV10, 0.18 (21%) in optB88-vdW and 0.27 (30%) in RPBE. These are too few for a pass.", "A lower arrangement may exist. A fragment that is no step's reactant has seldom had such a start.", "Of 161 random states and tops on covered faces, a search twice as long from another seed found one lower by over 0.1 eV for 29 (18%), by 1.12 eV at most, and only a higher one for 25. It found one for 1 of the 2 that had none.", "In 14 random cases with no spin in the narrower cells, VASP's r²SCAN+rVV10 gave the saddles' heights over their two ends within 0.008 eV of this program's on average (1.0% of their mean size), and 0.04 eV at worst."], "outcome": "The top is a saddle that was converged on DFT's forces, with a negative curvature along its mode. DFT relaxations from its two sides gave the structures before and after it. Those could stop at 0.05 eV/Å, so either may be a shelf and no true minimum.", "top_above_the_reactants_eV": {"covered": {"r²SCAN+rVV10": 1.21, "optB88-vdW": 0.51, "RPBE": 0.68}, "clean": {"rev-vdW-DF2": 0.76, "r²SCAN+rVV10": 0.9, "optB88-vdW": 0.73, "RPBE": 0.76}}, "rise_of_the_top_from_the_clean_face_eV": {"r²SCAN+rVV10": 1.61, "optB88-vdW": 1.48, "RPBE": 1.22, "signs": "agree"}, "rates": {"about": "By transition-state theory, at kT/h over the highest in free energy of the top and the two sides, with no tunnelling, diffusion or count of equivalent paths. Where two fragments meet, a constant is per site, and is to be multiplied by both coverages. The adsorbate's atoms vibrate harmonically on a rigid slab, with imaginary modes and those under 50 cm⁻¹ raised to that, which understates the entropy of what is loosely bound. They leave out the layer's own vibrations and the entropy of its arrangements. The products apart have no energy here, so no rise to them is counted.", "°C": [200, 300, 400], "forward": {"rev-vdW-DF2_zero_point_change_to_the_top_eV": -0.01, "rev-vdW-DF2_prefactor_over_the_top_at_300_°C_per_s": "5.0e+12", "log10_rate_constant_per_s": {"rev-vdW-DF2": [7.2, 8.2, 8.9], "r²SCAN+rVV10": [-0.1, 2.2, 3.7], "optB88-vdW": [7.4, 8.3, 9.0], "RPBE": [5.5, 6.8, 7.7], "range": [7.5, 6.1, 5.3], "range_without_RPBE": [7.5, 6.1, 5.3]}}}, "in_rev-vdW-DF2": {"apart": {"MoO2Cl2*": "Mo to 4 Al; Cl to 1 Al (×2); O to 2 Al (×2)", "Al*": "Al to 4 Al"}, "along_the_path": {"before": {"eV_against_the_top_on_the_structures_mesh": -0.08, "parting_Mo1–Cl2_Å": 2.32, "forming_Cl2–Al6_Å": 4.25, "bonded": "Mo to 3 Al; Cl to 1 Al; O to 2 Al (×2); Al to 4 Al"}, "top": {"eV_against_the_top_on_the_structures_mesh": 0.0, "parting_Mo1–Cl2_Å": 2.36, "forming_Cl2–Al6_Å": 3.4, "bonded": "Mo to 3 Al; Cl to 1 Al; O to 2 Al (×2); Al to 4 Al"}, "after": {"eV_against_the_top_on_the_structures_mesh": -1.01, "parting_Mo1–Cl2_Å": 4.26, "forming_Cl2–Al6_Å": 2.11, "bonded": "Mo to 3 Al; O to 2 Al (×2); Al to 4 Al"}}, "at_the_top": {"bonds_to_the_slab_Å": {"Mo1–Al(l)": [2.56, 2.61, 2.65], "Cl3–Al(l)": [2.62], "O4–Al(l)": [1.91, 1.96], "O5–Al(l)": [1.82, 1.87], "Al6–Al(l)": [2.73, 2.74, 2.83, 3.01]}, "own_bonds_Å": {"Mo1–Cl2": 2.36, "Mo1–Cl3": 2.42, "Mo1–O4": 2.22, "Mo1–O5": 2.06, "O4–Al6": 1.87}, "bader_charge_e": -3.26, "bader_charges_e": {"Mo1": 0.41, "Cl2": -0.56, "Cl3": -0.66, "O4": -1.71, "O5": -1.54, "Al6": 0.8}, "work_function_eV": {"the_layer_alone": 4.59, "with_it": 5.11}, "moment_of_the_cell_μB": 1.0, "wavenumbers_cm-1": "51i 56 82 102 122 137 157 161 166 220 258 319 328 390 404 425 503 571", "structure_Å": "Mo1 0.00 0.00 4.11; Cl2 0.70 0.49 6.31; Cl3 -2.12 -1.01 4.67; O4 1.11 1.85 3.61; O5 1.87 -0.60 3.48; Al6 2.82 2.20 4.27; Al(l) 1.64 0.72 2.17; Al(l) -1.27 1.04 2.14; Al(l) -0.32 -1.67 2.13; Al(l) -3.04 -1.56 2.28; Al(l) 0.76 3.34 2.39; Al(l) 2.48 -1.89 2.34; Al(l) 4.30 1.20 2.20; Al(l) 3.45 3.88 2.22"}}, "notes": ["The equation's Al* is a further atom on the whole layer, which is often bound more weakly than the layer's own, and its coverage isn't the layer's. Handing the same piece to the layer's own atoms is another step, the plain splitting."], "doubts": ["Some of these results are doubtful; see the notes after them."], "notes_on_the_results": {"doubts": ["On PET-MAD 32 of 112 starts of MoO2Cl2* broke up, so it may split as it lands. Its state is only the lowest that stayed whole.", "On PET-MAD 51 of 64 starts of MoO2Cl2* on the clean face broke up, so it may split as it lands. Its state is only the lowest that stayed whole."]}, "run_times": ["a search for a fragment's layers with the learned potential PET-MAD (82 atoms): 610 s on 16 vCPUs (AMD EPYC).", "anneals by molecular dynamics, and relaxations with a learned potential, and not DFT (80 atoms): 119 s on one shared H100.", "relaxations with a learned potential, and not DFT (80 atoms): 1 s on one shared H100.", "rev-vdW-DF2 relaxation of a slab in our DFT code, 3 runs (80 atoms): 33 to 62 s each on 16 vCPUs (AMD EPYC).", "rev-vdW-DF2 single point on a slab in our DFT code, with a search for lower electronic states, 4 runs (80 to 86 atoms): 21 to 314 s each on 16 vCPUs (AMD EPYC).", "a search for a fragment's poses with the learned potential PET-MAD (85 atoms): 878 s on 16 vCPUs (AMD EPYC).", "a search for a step's saddles with the learned potential PET-MAD (86 atoms): 791 s on 16 vCPUs (AMD EPYC).", "rev-vdW-DF2 search for a saddle and its ends in our DFT code, with the learned potential PET-MAD choosing the steps (86 atoms): 5,966 s on 16 vCPUs (Intel Xeon).", "r²SCAN+rVV10 single point on a slab in our DFT code, with a search for lower electronic states, 2 runs (80 to 86 atoms): 193 to 824 s each on 16 vCPUs (AMD EPYC, Intel Xeon).", "optB88-vdW single point on a slab in our DFT code, with a search for lower electronic states, 2 runs (80 to 86 atoms): 53 to 313 s each on 16 vCPUs (AMD EPYC).", "RPBE single point on a slab in our DFT code, with a search for lower electronic states, 2 runs (80 to 86 atoms): 50 to 247 s each on 16 vCPUs (AMD EPYC).", "rev-vdW-DF2 force constants of an adsorbate by finite differences in our DFT code (86 atoms): 2,423 s on 16 vCPUs (Intel Xeon)."]}